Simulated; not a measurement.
{"formula": "AsHS2", "space_group": "Pna2_1", "property": "band gap", "method": {"name": "HSE06, without phonons or spin–orbit coupling, but for the values that name the coupling", "program": "dft", "known_error": "In our tests on 150 semiconductors to which it gave 1 to 4 eV, HSE06 missed the measured gap by 0.3 eV on average, and was up to about 1 eV too narrow in ionic ones."}, "notes": ["HSE06's band edges were sought on its k-mesh, at points where the ground state's bands lie at or near their edges, and where its own levels pointed to a narrower gap. So a place that symmetry doesn't fix is usually taken from those bands, and is only rough.", "Coordinates of k are in the reciprocal axes of the conventional cell."], "caution": "The crystal's structure or ground state is in some doubt; see the notes after the results.", "structure": {"cell": {"a": 8.267, "b": 9.175, "c": 4.131}, "sites": [["As", "4a", 0.0909, 0.1359, 0], ["H", "4a", 0.085, 0.4107, 0.2153], ["S", "4a", 0.0212, 0.6892, 0.8289], ["S", "4a", 0.1555, 0.9522, 0.3578]], "relaxed_in": "r²SCAN+rVV10", "starting_structure": "a calculated one from the Alexandria database"}, "values": {"band_gap_eV": 3.41, "gap_type": "indirect", "valence_top_at": "near k = (0, 0.26, 0.23)", "conduction_bottom_at": "near k = (0.2, 0.33, 0)", "least_direct_gap_eV": 3.55, "least_direct_gap_at": "near k = (0.4, 0.04, 0.17)", "band_gap_with_spin_orbit_eV": 3.37}, "ground_state": {"method": "r²SCAN+rVV10", "program": "dft", "energy_above_hull_meV_per_atom": 1, "band_gap_eV": 2.75, "magnetic_order": "none"}, "notes_on_the_results": {"notes": ["The gap with spin–orbit coupling is HSE06's, less the 0.04 eV that the coupling takes from the gap in r²SCAN on this structure.", "The remaining notes are on the crystal's structure and ground state.", "The crystal's relaxation moved far from the starting structure."]}, "run_times": {"this_property": ["HSE06 single point with band energies (16 atoms, 32 k-points, bands at 5 k-points): 39 s on 16 vCPUs (Intel Xeon).", "r²SCAN single point, 2 runs (16 atoms): 6 s (36 k-points) and 35 s (126 k-points) on 4 vCPUs.", "r²SCAN single point with band energies, 2 runs (16 atoms, 36 k-points): 17 s (bands at 43 k-points) and 22 s (bands at 77 k-points) on 16 vCPUs (Intel Xeon).", "r²SCAN single point with band energies (16 atoms, 36 k-points, bands at 21 k-points): 29 s on 4 vCPUs (Intel Xeon).", "r²SCAN+SOC single point with band energies (16 atoms, 36 k-points, with a search for the band edges over many further k-points): 88 s on 16 vCPUs (Intel Xeon).", "Together these used 49 vCPU-minutes.", "Of these, the runs added for a study of the band edges with spin–orbit coupling (methods run: r²SCAN, r²SCAN+SOC) used 39 vCPU-minutes.", "A calculation may also rest on runs that weren't added for it."]}}